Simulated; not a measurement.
{"formula": "KPdAsS4", "space_group": "I4/mcm", "property": "band gap", "method": {"name": "HSE06, without phonons or spin–orbit coupling, but for the values that name the coupling", "program": "dft", "known_error": "In our tests on nine compounds of Pd, Pt or Ir without moments, none an oxide, fluoride or chloride, HSE06 missed the measured gap by 0.3 eV on average, either way."}, "notes": ["Coordinates of k are in the reciprocal axes of the conventional cell."], "structure": {"cell": {"a": 7.71, "c": 12.617}, "sites": [["K", "4a", 0, 0, 0.25], ["Pd", "4d", 0, 0.5, 0], ["As", "4b", 0, 0.5, 0.25], ["S", "16l", 0.1485, 0.6485, 0.134]], "relaxed_in": "r²SCAN+rVV10", "starting_structure": "a calculated one, made by putting other elements into a structure from the Materials Project or the Crystallography Open Database and relaxing it with the learned potential PET-OMat"}, "values": {"band_gap_eV": 2.49, "gap_type": "indirect", "valence_top_at": "zone-boundary point k = (0, 0, 1)", "conduction_bottom_at": "zone-boundary point k = (0.5, 0.5, 0)", "least_direct_gap_eV": 2.75, "least_direct_gap_at": "zone-boundary point k = (0.5, 0.5, 0)", "band_gap_with_spin_orbit_eV": 2.48}, "ground_state": {"method": "r²SCAN+rVV10", "program": "dft", "energy_above_hull_meV_per_atom": 29, "band_gap_eV": 1.51, "magnetic_order": "none"}, "notes_on_the_results": {"notes": ["The gap with spin–orbit coupling is HSE06's, less the 0.01 eV that the coupling takes from the gap in r²SCAN on this structure."]}, "run_times": {"this_property": ["HSE06 single point with band energies (14 atoms, 3×3×3 k-mesh, bands at 4 k-points): 22 s on 16 vCPUs (Intel Xeon).", "r²SCAN single point, 2 runs (14 atoms): 4 s (3×3×3 k-mesh) and 19 s (5×5×5 k-mesh) on 4 vCPUs.", "r²SCAN single point with band energies, 2 runs (14 atoms, 3×3×3 k-mesh): 11 s (bands at 30 k-points) and 16 s (bands at 7 k-points) on 4 vCPUs.", "r²SCAN+SOC single point with band energies (14 atoms, 3×3×3 k-mesh, with a search for the band edges over many further k-points): 17 s on 16 vCPUs (Intel Xeon).", "Together these used 14 vCPU-minutes.", "Of these, the runs added for a study of the band edges with spin–orbit coupling (methods run: r²SCAN, r²SCAN+SOC) used 7.9 vCPU-minutes.", "A calculation may also rest on runs that weren't added for it."]}}